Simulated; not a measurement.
{"formula": "BaMg2V2O8", "space_group": "R-3", "property": "band gap under pressure", "method": {"name": "r²SCAN, from cells of slightly less and more volume with the shape and atoms relaxed, at 0 K", "program": "dft", "known_error": "In our tests of r²SCAN on nine mostly stiff crystals without moments, the gap's dE/d ln V was on average 1.0 eV from the measured one and its dE/dP 7 meV per GPa, though a soft crystal's error per GPa can be many times that."}, "notes": ["The remaining notes are on the crystal's structure and ground state.", "In our tests on thirteen oxides of pentavalent V, the gap in r²SCAN was from 13% narrower than the measured one to 30% wider, and more often wider."], "caution": "Some of these results are doubtful; see the notes after them.", "values": {"gap_slope_with_pressure_meV_per_GPa": 5.6, "gap_slope_with_log_volume_eV": -0.36, "least_direct_gap_slope_with_log_volume_eV": -0.68, "hydrostatic_bulk_modulus_GPa": 64.3}, "structure": {"cell": {"a": 5.075, "c": 22.386}, "sites": [["Ba", "3a", 0, 0, 0], ["Mg", "6c", 0, 0, 0.1715], ["V", "6c", 0, 0, 0.4242], ["O", "6c", 0, 0, 0.3501], ["O", "18f", -0.0002, 0.3483, 0.7806]], "relaxed_in": "r²SCAN", "starting_structure": "a calculated one from the Open Quantum Materials Database"}, "ground_state": {"method": "r²SCAN", "program": "dft", "energy_above_hull_meV_per_atom": 6, "band_gap_eV": 4.07, "magnetic_order": "none"}, "notes_on_the_results": {"notes": ["With 2% less and more volume (steps of 0.02 in ln V), and the shape and atoms relaxed, the pressure changes by +1.38 and −1.19 GPa, which is a bulk modulus of 64.3 GPa. Each 1% of volume changes a by 0.12% and c by 0.76%.", "The r²SCAN gap changes by +8 meV when squeezed and by −7 meV when stretched, so dE/d ln V is −0.36 eV and dE/dP is 5.6 meV per GPa.", "The least direct gap changes by +14 meV when squeezed and by −13 meV when stretched, so its dE/d ln V is −0.68 eV and its dE/dP is 10.6 meV per GPa.", "A slope of under 1 eV in the volume is within the method's error, so even its sign is unsure.", "The remaining notes are on the crystal's structure and ground state.", "The crystal lies 6 meV per atom above another structure of this formula, a measured one (COD 2002354) in space group I4_1/acd."]}, "run_times": {"this_property": ["r²SCAN relaxation in a fixed cell, 5 runs (13 atoms, 256 k-points): from 7 s (1 step) to 11 s (5 steps) on 16 vCPUs (AMD EPYC), summing to 45 s.", "r²SCAN single point with band energies, 3 runs (13 atoms, 64 k-points, bands at 36 k-points): 8 to 11 s each on 4 vCPUs (AMD EPYC), summing to 29 s.", "Together these used 14 vCPU-minutes."]}}